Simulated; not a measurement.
{"formula": "K2Be2Si6O15", "space_group": "Cmc2_1", "property": "Raman spectrum", "method": {"name": "harmonic modes at Γ, from force constants, Born charges and Raman tensors by perturbation theory in r²SCAN, with Placzek's formula for a powder's areas at 532 nm and 300 K, off resonance", "program": "The DFT code, with our own scripts for the modes, their symmetries and their areas", "known_error": "In our tests on 40 insulators, half of 110 measured Raman lines were met within 1.4%, and nine in ten within 7%; the line of largest area was the one that is measured strongest in 8 of 10 crystals (whose spectra we took from memory), and no efficiency was set against a measured one."}, "notes": ["Strongest means of largest area. Widths aren't calculated, and a narrow line may stand taller.", "Only a few kinds of bond are examined in naming a mode's motion, so it may also stretch others.", "Stability away from Γ wasn't calculated.", "The remaining notes are on the crystal's structure and ground state.", "The gap in r²SCAN is typically 20 to 30% too narrow, by our tests."], "caution": "Some of these results are doubtful; see the notes after them.", "values": {"lines_allowed_by_symmetry": 147, "strongest_line_cm-1": 579, "strongest_line_percent_of_area": 11, "strongest_line_efficiency_1e-9_per_cm_per_sr": 6.4, "total_efficiency_1e-9_per_cm_per_sr": 56, "lines": [{"frequency_cm-1": 61, "symmetry": "A1", "area_percent_of_strongest": 7, "kinetic_energy_and_motion": "K 93%"}, {"frequency_cm-1": 63, "symmetry": "B2", "area_percent_of_strongest": 12, "kinetic_energy_and_motion": "K 79%, O 16%"}, {"frequency_cm-1": 66, "symmetry": "B1", "area_percent_of_strongest": 3, "kinetic_energy_and_motion": "O 61%, K 20%, Si 18%"}, {"frequency_cm-1": 69, "symmetry": "A1", "area_percent_of_strongest": 5, "kinetic_energy_and_motion": "K 60%, O 25%"}, {"frequency_cm-1": 70, "symmetry": "A2", "area_percent_of_strongest": 15, "kinetic_energy_and_motion": "O 65%, Si 19%"}, {"frequency_cm-1": 81, "symmetry": "B2", "area_percent_of_strongest": 3, "kinetic_energy_and_motion": "K 51%, O 38%"}, {"frequency_cm-1": 87, "symmetry": "B2", "area_percent_of_strongest": 3, "kinetic_energy_and_motion": "O 64%, K 23%"}, {"frequency_cm-1": 92, "symmetry": "A2", "area_percent_of_strongest": "<1", "kinetic_energy_and_motion": "O 60%, Si 28%"}, {"frequency_cm-1": 99, "symmetry": "A1", "area_percent_of_strongest": 15, "kinetic_energy_and_motion": "O 73%"}, {"frequency_cm-1": 100, "symmetry": "B1", "area_percent_of_strongest": 1, "kinetic_energy_and_motion": "O 64%, K 31%"}, {"frequency_cm-1": 112, "symmetry": "A2", "area_percent_of_strongest": 1, "kinetic_energy_and_motion": "K 50%, O 43%"}, {"frequency_cm-1": 116, "symmetry": "B2", "area_percent_of_strongest": 2, "kinetic_energy_and_motion": "O 58%, K 34%"}, {"frequency_cm-1": 118, "symmetry": "A2", "area_percent_of_strongest": 1, "kinetic_energy_and_motion": "K 44%, O 36%, Si 20%"}, {"frequency_cm-1": 121, "symmetry": "B1", "area_percent_of_strongest": 5, "kinetic_energy_and_motion": "K 49%, O 40%"}, {"frequency_cm-1": 124, "symmetry": "A1", "area_percent_of_strongest": 12, "kinetic_energy_and_motion": "O 46%, K 36%, Si 17%"}, {"frequency_cm-1": 133, "symmetry": "A1", "area_percent_of_strongest": 67, "kinetic_energy_and_motion": "O 66%, K 25%"}, {"frequency_cm-1": 137, "symmetry": "A2", "area_percent_of_strongest": "<1", "kinetic_energy_and_motion": "K 54%, O 41%"}, {"frequency_cm-1": 137, "symmetry": "B1", "area_percent_of_strongest": 5, "kinetic_energy_and_motion": "O 63%, K 22%"}, {"frequency_cm-1": 144, "symmetry": "B2", "area_percent_of_strongest": "<1", "kinetic_energy_and_motion": "O 67%, K 24%"}, {"frequency_cm-1": 149, "symmetry": "A1", "area_percent_of_strongest": 11, "kinetic_energy_and_motion": "O 53%, K 40%"}, {"frequency_cm-1": 152, "symmetry": "B2", "area_percent_of_strongest": 4, "kinetic_energy_and_motion": "K 82%"}, {"frequency_cm-1": 162, "symmetry": "A1", "area_percent_of_strongest": 6, "kinetic_energy_and_motion": "O 48%, K 35%, Si 16%"}, {"frequency_cm-1": 163, "symmetry": "B1", "area_percent_of_strongest": 3, "kinetic_energy_and_motion": "K 47%, O 41%"}, {"frequency_cm-1": 166, "symmetry": "B2", "area_percent_of_strongest": "<1", "kinetic_energy_and_motion": "O 68%, Si 31%"}, {"frequency_cm-1": 171, "symmetry": "A2", "area_percent_of_strongest": 2, "kinetic_energy_and_motion": "O 80%"}, {"frequency_cm-1": 171, "symmetry": "B1", "area_percent_of_strongest": 1, "kinetic_energy_and_motion": "O 80%"}, {"frequency_cm-1": 175, "symmetry": "A1", "area_percent_of_strongest": 7, "kinetic_energy_and_motion": "O 44%, K 32%, Si 24%"}, {"frequency_cm-1": 179, "symmetry": "B2", "area_percent_of_strongest": "<1", "kinetic_energy_and_motion": "K 71%, O 26%"}, {"frequency_cm-1": 180, "symmetry": "A2", "area_percent_of_strongest": "<1", "kinetic_energy_and_motion": "O 63%, Si 28%"}, {"frequency_cm-1": 185, "symmetry": "A1", "area_percent_of_strongest": 12, "kinetic_energy_and_motion": "O 68%, K 18%"}, {"frequency_cm-1": 203, "symmetry": "B2", "area_percent_of_strongest": "<1", "kinetic_energy_and_motion": "O 72%, Si 20%"}, {"frequency_cm-1": 207, "symmetry": "A1", "area_percent_of_strongest": 5, "kinetic_energy_and_motion": "O 61%, K 24%"}, {"frequency_cm-1": 209, "symmetry": "B1", "area_percent_of_strongest": 6, "kinetic_energy_and_motion": "O 55%, Si 38%"}, {"frequency_cm-1": 213, "symmetry": "A2", "area_percent_of_strongest": 11, "kinetic_energy_and_motion": "O 72%"}, {"frequency_cm-1": 216, "symmetry": "B2", "area_percent_of_strongest": 2, "kinetic_energy_and_motion": "O 76%"}, {"frequency_cm-1": 238, "symmetry": "B1", "area_percent_of_strongest": "<1", "kinetic_energy_and_motion": "O 80%"}, {"frequency_cm-1": 246, "symmetry": "A1", "area_percent_of_strongest": 12, "kinetic_energy_and_motion": "O 86%"}, {"frequency_cm-1": 251, "symmetry": "A2", "area_percent_of_strongest": 2, "kinetic_energy_and_motion": "O 73%, Si 27%"}, {"frequency_cm-1": 259, "symmetry": "A2", "area_percent_of_strongest": "<1", "kinetic_energy_and_motion": "O 68%, Si 29%"}, {"frequency_cm-1": 264, "symmetry": "B2", "area_percent_of_strongest": 8, "kinetic_energy_and_motion": "O 75%, Si 21%"}, {"frequency_cm-1": 271, "symmetry": "A2", "area_percent_of_strongest": 5, "kinetic_energy_and_motion": "O 81%"}, {"frequency_cm-1": 273, "symmetry": "A1", "area_percent_of_strongest": 16, "kinetic_energy_and_motion": "O 76%, Si 21%"}, {"frequency_cm-1": 281, "symmetry": "B1", "area_percent_of_strongest": "<1", "kinetic_energy_and_motion": "O 83%"}, {"frequency_cm-1": 281, "symmetry": "B2", "area_percent_of_strongest": "<1", "kinetic_energy_and_motion": "O 80%, Si 19%"}, {"frequency_cm-1": 294, "symmetry": "B1", "area_percent_of_strongest": 1, "kinetic_energy_and_motion": "O 75%, Si 20%"}, {"frequency_cm-1": 311, "symmetry": "B2", "area_percent_of_strongest": "<1", "kinetic_energy_and_motion": "O 90%"}, {"frequency_cm-1": 313, "symmetry": "B1", "area_percent_of_strongest": 4, "kinetic_energy_and_motion": "O 61%, Si 29%"}, {"frequency_cm-1": 319, "symmetry": "A1", "area_percent_of_strongest": 62, "kinetic_energy_and_motion": "O 75%, Si 22%"}, {"frequency_cm-1": 320, "symmetry": "A2", "area_percent_of_strongest": "<1", "kinetic_energy_and_motion": "O 74%, Si 23%"}, {"frequency_cm-1": 324, "symmetry": "A2", "area_percent_of_strongest": "<1", "kinetic_energy_and_motion": "O 53%, Si 39%"}, {"frequency_cm-1": 324, "symmetry": "B2", "area_percent_of_strongest": "<1", "kinetic_energy_and_motion": "O 55%, Si 31%"}, {"frequency_cm-1": 330, "symmetry": "A1", "area_percent_of_strongest": 5, "kinetic_energy_and_motion": "O 91%"}, {"frequency_cm-1": 344, "symmetry": "B2", "area_percent_of_strongest": "<1", "kinetic_energy_and_motion": "O 89%"}, {"frequency_cm-1": 349, "symmetry": "A1", "area_percent_of_strongest": 24, "kinetic_energy_and_motion": "O 92%"}, {"frequency_cm-1": 354, "symmetry": "B1", "area_percent_of_strongest": "<1", "kinetic_energy_and_motion": "O 69%, Si 30%"}, {"frequency_cm-1": 357, "symmetry": "A1", "area_percent_of_strongest": 5, "kinetic_energy_and_motion": "O 83%"}, {"frequency_cm-1": 361, "symmetry": "B2", "area_percent_of_strongest": 7, "kinetic_energy_and_motion": "O 87%"}, {"frequency_cm-1": 362, "symmetry": "B1", "area_percent_of_strongest": 1, "kinetic_energy_and_motion": "O 62%, Si 34%"}, {"frequency_cm-1": 374, "symmetry": "B2", "area_percent_of_strongest": 2, "kinetic_energy_and_motion": "O 85%"}, {"frequency_cm-1": 384, "symmetry": "A1", "area_percent_of_strongest": 44, "kinetic_energy_and_motion": "O 74%, Si 22%"}, {"frequency_cm-1": 389, "symmetry": "A2", "area_percent_of_strongest": "<1", "kinetic_energy_and_motion": "O 74%, Si 22%"}, {"frequency_cm-1": 395, "symmetry": "A2", "area_percent_of_strongest": "<1", "kinetic_energy_and_motion": "O 69%, Si 28%"}, {"frequency_cm-1": 401, "symmetry": "A1", "area_percent_of_strongest": 21, "kinetic_energy_and_motion": "O 90%"}, {"frequency_cm-1": 403, "symmetry": "B1", "area_percent_of_strongest": "<1", "kinetic_energy_and_motion": "O 81%, Si 17%"}, {"frequency_cm-1": 411, "symmetry": "B2", "area_percent_of_strongest": 4, "kinetic_energy_and_motion": "O 86%"}, {"frequency_cm-1": 417, "symmetry": "A2", "area_percent_of_strongest": 1, "kinetic_energy_and_motion": "O 69%, Si 25%"}, {"frequency_cm-1": 419, "symmetry": "B2", "area_percent_of_strongest": 1, "kinetic_energy_and_motion": "O 78%, Si 21%"}, {"frequency_cm-1": 422, "symmetry": "B1", "area_percent_of_strongest": 4, "kinetic_energy_and_motion": "O 62%, Si 35%"}, {"frequency_cm-1": 427, "symmetry": "B1", "area_percent_of_strongest": "<1", "kinetic_energy_and_motion": "O 61%, Si 34%"}, {"frequency_cm-1": 431, "symmetry": "A1", "area_percent_of_strongest": 2, "kinetic_energy_and_motion": "O 64%, Si 35%"}, {"frequency_cm-1": 431, "symmetry": "A2", "area_percent_of_strongest": 6, "kinetic_energy_and_motion": "O 76%, Si 21%"}, {"frequency_cm-1": 435, "symmetry": "A1", "area_percent_of_strongest": 4, "kinetic_energy_and_motion": "O 76%, Si 19%"}, {"frequency_cm-1": 436, "symmetry": "B2", "area_percent_of_strongest": 1, "kinetic_energy_and_motion": "O 80%, Si 16%"}, {"frequency_cm-1": 444, "symmetry": "A2", "area_percent_of_strongest": 2, "kinetic_energy_and_motion": "O 69%, Si 28%"}, {"frequency_cm-1": 456, "symmetry": "A1", "area_percent_of_strongest": 8, "kinetic_energy_and_motion": "O 97%"}, {"frequency_cm-1": 460, "symmetry": "B1", "area_percent_of_strongest": 1, "kinetic_energy_and_motion": "O 79%"}, {"frequency_cm-1": 467, "symmetry": "B2", "area_percent_of_strongest": "<1", "kinetic_energy_and_motion": "O 88%"}, {"frequency_cm-1": 471, "symmetry": "B2", "area_percent_of_strongest": 8, "kinetic_energy_and_motion": "O 80%, Si 19%"}, {"frequency_cm-1": 476, "symmetry": "A1", "area_percent_of_strongest": 8, "kinetic_energy_and_motion": "O 63%, Si 32%"}, {"frequency_cm-1": 482, "symmetry": "A1", "area_percent_of_strongest": 53, "kinetic_energy_and_motion": "O 83%"}, {"frequency_cm-1": 485, "symmetry": "B2", "area_percent_of_strongest": 15, "kinetic_energy_and_motion": "O 83%, Si 17%"}, {"frequency_cm-1": 491, "symmetry": "B1", "area_percent_of_strongest": "<1", "kinetic_energy_and_motion": "O 78%"}, {"frequency_cm-1": 496, "symmetry": "A1", "area_percent_of_strongest": 8, "kinetic_energy_and_motion": "O 92%"}, {"frequency_cm-1": 501, "symmetry": "A2", "area_percent_of_strongest": "<1", "kinetic_energy_and_motion": "O 77%"}, {"frequency_cm-1": 511, "symmetry": "B1", "area_percent_of_strongest": "<1", "kinetic_energy_and_motion": "O 55%, Be 31%"}, {"frequency_cm-1": 517, "symmetry": "B2", "area_percent_of_strongest": "<1", "kinetic_energy_and_motion": "O 66%, Si 32%"}, {"frequency_cm-1": 523, "symmetry": "A2", "area_percent_of_strongest": "<1", "kinetic_energy_and_motion": "Be 78%, O 20%; stretches Be–O"}, {"frequency_cm-1": 529, "symmetry": "B1", "area_percent_of_strongest": "<1", "kinetic_energy_and_motion": "Be 55%, O 38%; stretches Be–O"}, {"frequency_cm-1": 543, "symmetry": "A2", "area_percent_of_strongest": "<1", "kinetic_energy_and_motion": "O 79%, Si 19%"}, {"frequency_cm-1": 579, "symmetry": "B2", "area_percent_of_strongest": 26, "kinetic_energy_and_motion": "O 58%, Si 39%"}, {"frequency_cm-1": 579, "symmetry": "A1", "area_percent_of_strongest": 100, "kinetic_energy_and_motion": "O 53%, Si 42%"}, {"frequency_cm-1": 596, "symmetry": "B2", "area_percent_of_strongest": "<1", "kinetic_energy_and_motion": "O 60%, Si 32%"}, {"frequency_cm-1": 599, "symmetry": "A2", "area_percent_of_strongest": "<1", "kinetic_energy_and_motion": "Si 51%, O 37%"}, {"frequency_cm-1": 612, "symmetry": "A1", "area_percent_of_strongest": 4, "kinetic_energy_and_motion": "O 55%, Si 36%"}, {"frequency_cm-1": 625, "symmetry": "B1", "area_percent_of_strongest": "<1", "kinetic_energy_and_motion": "Si 49%, O 46%"}, {"frequency_cm-1": 642, "symmetry": "A1", "area_percent_of_strongest": 9, "kinetic_energy_and_motion": "Si 66%, O 31%"}, {"frequency_cm-1": 652, "symmetry": "B2", "area_percent_of_strongest": "<1", "kinetic_energy_and_motion": "Si 47%, O 31%, Be 23%"}, {"frequency_cm-1": 679, "symmetry": "A1", "area_percent_of_strongest": "<1", "kinetic_energy_and_motion": "Si 60%, O 22%, Be 18%"}, {"frequency_cm-1": 702, "symmetry": "B2", "area_percent_of_strongest": "<1", "kinetic_energy_and_motion": "Si 76%, O 24%"}, {"frequency_cm-1": 709, "symmetry": "A2", "area_percent_of_strongest": "<1", "kinetic_energy_and_motion": "Si 47%, O 29%, Be 24%"}, {"frequency_cm-1": 714, "symmetry": "B1", "area_percent_of_strongest": "<1", "kinetic_energy_and_motion": "Si 37%, O 33%, Be 30%"}, {"frequency_cm-1": 731, "symmetry": "B1", "area_percent_of_strongest": "<1", "kinetic_energy_and_motion": "Si 56%, Be 27%, O 18%"}, {"frequency_cm-1": 732, "symmetry": "A1", "area_percent_of_strongest": 2, "kinetic_energy_and_motion": "Be 56%, Si 30%; stretches Be–O"}, {"frequency_cm-1": 740, "symmetry": "B2", "area_percent_of_strongest": "<1", "kinetic_energy_and_motion": "Be 49%, Si 38%"}, {"frequency_cm-1": 747, "symmetry": "A2", "area_percent_of_strongest": "<1", "kinetic_energy_and_motion": "Si 45%, Be 31%, O 24%; stretches Be–O and Si–O"}, {"frequency_cm-1": 763, "symmetry": "B2", "area_percent_of_strongest": 1, "kinetic_energy_and_motion": "Si 75%, O 16%"}, {"frequency_cm-1": 767, "symmetry": "A1", "area_percent_of_strongest": "<1", "kinetic_energy_and_motion": "Si 81%, O 15%; stretches Si–O"}, {"frequency_cm-1": 772, "symmetry": "A2", "area_percent_of_strongest": "<1", "kinetic_energy_and_motion": "Si 60%, O 21%, Be 19%"}, {"frequency_cm-1": 779, "symmetry": "B1", "area_percent_of_strongest": "<1", "kinetic_energy_and_motion": "Si 59%, O 24%, Be 16%"}, {"frequency_cm-1": 801, "symmetry": "A1", "area_percent_of_strongest": 1, "kinetic_energy_and_motion": "Si 75%, O 21%; stretches Si–O"}, {"frequency_cm-1": 809, "symmetry": "B1", "area_percent_of_strongest": "<1", "kinetic_energy_and_motion": "Be 67%, Si 24%; stretches Be–O"}, {"frequency_cm-1": 811, "symmetry": "B2", "area_percent_of_strongest": "<1", "kinetic_energy_and_motion": "Si 66%, O 25%"}, {"frequency_cm-1": 814, "symmetry": "A2", "area_percent_of_strongest": "<1", "kinetic_energy_and_motion": "Be 63%, Si 27%; stretches Be–O"}, {"frequency_cm-1": 852, "symmetry": "A1", "area_percent_of_strongest": 1, "kinetic_energy_and_motion": "Be 68%, O 17%, Si 15%; stretches Be–O"}, {"frequency_cm-1": 857, "symmetry": "B2", "area_percent_of_strongest": "<1", "kinetic_energy_and_motion": "Be 62%, Si 23%, O 15%; stretches Be–O"}, {"frequency_cm-1": 868, "symmetry": "A1", "area_percent_of_strongest": 1, "kinetic_energy_and_motion": "Be 66%, Si 20%; stretches Be–O"}, {"frequency_cm-1": 874, "symmetry": "B2", "area_percent_of_strongest": "<1", "kinetic_energy_and_motion": "Be 76%; stretches Be–O"}, {"frequency_cm-1": 983, "symmetry": "A2", "area_percent_of_strongest": "<1", "kinetic_energy_and_motion": "O 76%, Si 24%; stretches Si–O"}, {"frequency_cm-1": 983, "symmetry": "B1", "area_percent_of_strongest": 1, "kinetic_energy_and_motion": "O 76%, Si 24%; stretches Si–O"}, {"frequency_cm-1": 987, "symmetry": "A1", "area_percent_of_strongest": "<1", "kinetic_energy_and_motion": "O 65%, Si 35%; stretches Si–O"}, {"frequency_cm-1": 989, "symmetry": "A2", "area_percent_of_strongest": 1, "kinetic_energy_and_motion": "O 77%, Si 23%; stretches Si–O"}, {"frequency_cm-1": 989, "symmetry": "B1", "area_percent_of_strongest": "<1", "kinetic_energy_and_motion": "O 77%, Si 23%; stretches Si–O"}, {"frequency_cm-1": 997, "symmetry": "B2", "area_percent_of_strongest": "<1", "kinetic_energy_and_motion": "O 62%, Si 38%; stretches Si–O"}, {"frequency_cm-1": 1028, "symmetry": "A1", "area_percent_of_strongest": 1, "kinetic_energy_and_motion": "O 78%, Si 20%; stretches Si–O"}, {"frequency_cm-1": 1030, "symmetry": "A2", "area_percent_of_strongest": 2, "kinetic_energy_and_motion": "O 76%, Si 23%; stretches Si–O"}, {"frequency_cm-1": 1030, "symmetry": "B1", "area_percent_of_strongest": "<1", "kinetic_energy_and_motion": "O 77%, Si 23%; stretches Si–O"}, {"frequency_cm-1": 1035, "symmetry": "A1", "area_percent_of_strongest": 11, "kinetic_energy_and_motion": "O 65%, Si 34%; stretches Si–O"}, {"frequency_cm-1": 1042, "symmetry": "B2", "area_percent_of_strongest": "<1", "kinetic_energy_and_motion": "O 69%, Si 30%; stretches Si–O"}, {"frequency_cm-1": 1043, "symmetry": "A2", "area_percent_of_strongest": "<1", "kinetic_energy_and_motion": "O 70%, Si 28%; stretches Si–O"}, {"frequency_cm-1": 1044, "symmetry": "B1", "area_percent_of_strongest": "<1", "kinetic_energy_and_motion": "O 69%, Si 29%; stretches Si–O"}, {"frequency_cm-1": 1050, "symmetry": "B2", "area_percent_of_strongest": "<1", "kinetic_energy_and_motion": "O 78%, Si 20%; stretches Si–O"}, {"frequency_cm-1": 1066, "symmetry": "A1", "area_percent_of_strongest": 4, "kinetic_energy_and_motion": "O 67%, Si 31%; stretches Si–O"}, {"frequency_cm-1": 1086, "symmetry": "A2", "area_percent_of_strongest": "<1", "kinetic_energy_and_motion": "O 79%, Si 20%; stretches Si–O"}, {"frequency_cm-1": 1088, "symmetry": "B1", "area_percent_of_strongest": "<1", "kinetic_energy_and_motion": "O 79%, Si 20%; stretches Si–O"}, {"frequency_cm-1": 1096, "symmetry": "A1", "area_percent_of_strongest": 6, "kinetic_energy_and_motion": "O 79%, Si 18%; stretches Si–O"}, {"frequency_cm-1": 1102, "symmetry": "B2", "area_percent_of_strongest": 1, "kinetic_energy_and_motion": "O 73%, Si 25%; stretches Si–O"}, {"frequency_cm-1": 1115, "symmetry": "B2", "area_percent_of_strongest": 4, "kinetic_energy_and_motion": "O 72%, Si 26%; stretches Si–O"}, {"frequency_cm-1": 1120, "symmetry": "B1", "area_percent_of_strongest": "<1", "kinetic_energy_and_motion": "O 79%, Si 17%; stretches Si–O"}, {"frequency_cm-1": 1121, "symmetry": "A2", "area_percent_of_strongest": "<1", "kinetic_energy_and_motion": "O 81%; stretches Si–O"}, {"frequency_cm-1": 1123, "symmetry": "B2", "area_percent_of_strongest": 2, "kinetic_energy_and_motion": "O 78%, Si 22%; stretches Si–O"}, {"frequency_cm-1": 1136, "symmetry": "A1", "area_percent_of_strongest": 8, "kinetic_energy_and_motion": "O 79%, Si 18%; stretches Si–O"}, {"frequency_cm-1": 1139, "symmetry": "B1", "area_percent_of_strongest": 3, "kinetic_energy_and_motion": "O 76%, Si 23%; stretches Si–O"}, {"frequency_cm-1": 1140, "symmetry": "A2", "area_percent_of_strongest": "<1", "kinetic_energy_and_motion": "O 74%, Si 25%; stretches Si–O"}, {"frequency_cm-1": 1159, "symmetry": "B2", "area_percent_of_strongest": 11, "kinetic_energy_and_motion": "O 76%, Si 19%; stretches Si–O"}, {"frequency_cm-1": 1162, "symmetry": "A1", "area_percent_of_strongest": 66, "kinetic_energy_and_motion": "O 72%, Si 26%; stretches Si–O"}, {"frequency_cm-1": 1170, "symmetry": "A1", "area_percent_of_strongest": 11, "kinetic_energy_and_motion": "O 76%, Si 20%; stretches Si–O"}, {"frequency_cm-1": 1208, "symmetry": "B2", "area_percent_of_strongest": "<1", "kinetic_energy_and_motion": "O 69%, Si 28%; stretches Si–O"}], "optical_modes_by_where_symmetry_allows_them": {"Raman": "33A2", "Raman and infrared": "41A1 + 32B1 + 41B2"}, "mean_electronic_permittivity": 2.34}, "structure": {"cell": {"a": 7.474, "b": 15.52, "c": 11.454}, "sites": [["K", "4a", 0, 0.0966, 0], ["K", "4a", 0, 0.2423, 0.2774], ["Be", "8b", 0.1532, 0.382, 0.6431], ["Si", "4a", 0, 0.3511, 0.8813], ["Si", "4a", 0, 0.4526, 0.419], ["Si", "8b", 0.2065, 0.0558, 0.7256], ["Si", "8b", 0.2112, 0.2111, 0.5495], ["O", "4a", 0, 0.0746, 0.7657], ["O", "4a", 0, 0.2037, 0.5131], ["O", "4a", 0, 0.3567, 0.7421], ["O", "4a", 0, 0.4025, 0.5406], ["O", "4a", 0, 0.4452, 0.9406], ["O", "8b", 0.1777, 0.425, 0.3449], ["O", "8b", 0.18, 0.3012, 0.9259], ["O", "8b", 0.2276, 0.0378, 0.174], ["O", "8b", 0.2325, 0.2001, 0.1073], ["O", "8b", 0.2359, 0.3681, 0.1353]], "relaxed_in": "r²SCAN", "starting_structure": "a measured one from the Crystallography Open Database"}, "ground_state": {"method": "r²SCAN", "program": "dft", "energy_above_hull_meV_per_atom": 0, "magnetic_order": "none"}, "notes_on_the_results": {"notes": ["The line at 133 cm⁻¹ is 67% as strong as the strongest, so the calculation's error could make them change places.", "A spectrum might not resolve the strongest and the line at 578.8 cm⁻¹. As one line, they would have an efficiency of 8.07 × 10⁻⁹ per cm and steradian, but only vibrations that symmetry makes equal count as one line here.", "In the vibration at 579 cm⁻¹, with the largest move of an atom taken as 0.1 Å, the first-order changes of length include +0.03 to +0.09 Å for Be–O (1.57 to 1.67 Å long, and changing most at 1.67), −0.07 to +0.01 Å for Si–O (1.58 to 1.64 Å long, and changing most at 1.64) and −0.01 to +0.07 Å for K–O (2.67 to 3.09 Å long, and changing most at 2.77).", "For the three strongest lines, the sites with at least 15% of the kinetic energy are: Si3 (18%) and Si4 (17%) in the A1 line at 579 cm⁻¹; O10 (23%), K2 (20%) and O1 (15%) in the A1 line at 133 cm⁻¹; O8 (24%) and O5 (22%) in the A1 line at 1162 cm⁻¹. An element's sites are numbered in the structure's order.", "Polar modes are given at their transverse frequencies, with only the Raman area that is scattered within about 15 cm⁻¹ of those. Their longitudinal and oblique waves scatter at other frequencies, up to 1252 cm⁻¹, and are left out of the lines, the total and the shares."]}, "run_times": {"this_property": ["r²SCAN DFPT Γ-point phonons, permittivity and Born charges with their ground state (50 atoms, 18 k-points, further k-points of its own for the field's response): 8.2 min on 16 vCPUs (Intel Xeon).", "r²SCAN DFPT Raman tensors and χ⁽²⁾ with their ground state (50 atoms, 6 k-points, 24-point k-mesh for the density and further k-points of its own for the field's response): 3.6 min on 16 vCPUs (Intel Xeon).", "Together these used 3.1 vCPU-hours."]}}